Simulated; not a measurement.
{"formula": "YRh4O8", "space_group": "R-3m", "property": "band gap", "method": {"name": "HSE06, without phonons or spin–orbit coupling", "program": "The DFT code, with its own PAW data", "known_error": "We have no test on such magnets, and in our tests on 44 magnetic insulators of 3d metals HSE06 missed the measured gap by 0.7 eV on average."}, "notes": ["In our tests on eight semiconductors of Ru or Ir, HSE06's gaps were 0.3 eV wider than measured on average, and r²SCAN's were the nearer in six.", "An atomic sphere holds only a third to three quarters of a 4d or 5d ion's spin.", "The remaining notes are on the crystal's structure and ground state.", "Without a U, r²SCAN can turn an insulating oxide or halide with moments into a metal.", "r²SCAN can give a metal moments that are too large, or that the real one lacks, and can choose the wrong order."], "caution": "Some of these results are doubtful; see the notes after them.", "structure": {"cell": {"a": 6.14, "c": 15.187}, "sites": [["Y", "3a", 0, 0, 0], ["Rh", "3b", 0, 0, 0.5], ["Rh", "9d", 0.5, 0, 0.5], ["O", "6c", 0, 0, 0.2264], ["O", "18h", 0.1656, 0.8344, 0.0984]], "relaxed_in": "r²SCAN", "starting_structure": "a calculated one from the Alexandria database"}, "values": {"band_gap_eV": 0.4, "gap_type": null, "least_direct_gap_eV": null, "sizes_of_the_largest_moments_within_atomic_spheres_μB": {"O": 0.26, "Rh": 0.16}}, "ground_state": {"method": "r²SCAN", "program": "dft", "energy_above_hull_meV_per_atom": 100, "band_gap_eV": 0.0, "magnetic_order": "ferromagnetic", "kind_of_order_is_decided_in_this_method": false}, "notes_on_the_results": {"notes": ["By itself the majority spin has a gap of 3.27 eV, and the minority spin one of 0.40.", "The band edges were sought over the whole zone, but the least direct gap wasn't.", "HSE06's state is the lowest that the DFT code found in a search among other orbitals, spin states and valences, in the ground state's cell and magnetic order.", "It lies 0.5 meV per atom below the state that HSE06 reaches without a search, which has no gap.", "So the result hangs on a very small difference in energy.", "Atoms of O whose moments are alike in size in r²SCAN, at about 0.15 μB, have from 0.11 to 0.26 μB in it.", "Its electrons have less symmetry than the structure, which wasn't relaxed in that state.", "A distortion would probably widen the gap.", "The search can miss a lower state, and doesn't try orders of the charges or orbitals that need a larger cell.", "The gap is from a k-mesh of 108 points, and changes by under 1% on one of 256.", "HSE06 can hold up moments and open a false gap in a compound of a 4d or 5d metal that is really a metal, as many ruthenates and molybdates are.", "The remaining notes are on the crystal's structure and ground state.", "The magnetic order is undecided, since a rougher run with opposed spins, which are slight within the atomic spheres, ended near or below parallel spins and wasn't followed up."]}, "run_times": {"this_property": ["HSE06 single point (13 atoms, 108 k-points, spin-polarised): 36 s on 16 vCPUs (Intel Xeon).", "HSE06 search for a lower state of the electrons (13 atoms, 108 k-points, spin-polarised): 8.5 min on 16 vCPUs (Intel Xeon).", "HSE06 single point with a search for the band edges (13 atoms, 108 k-points, spin-polarised): 65 s on 16 vCPUs (Intel Xeon).", "HSE06 single point with a search for the band edges, on a denser k-mesh (13 atoms, 256 k-points, spin-polarised): 2.4 min on 16 vCPUs (Intel Xeon).", "Together these used 3.3 vCPU-hours."]}}